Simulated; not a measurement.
{"formula": "InAs", "space_group": "F-43m", "property": "point defect", "of": {"defect": "Cr on In's site"}, "method": {"name": "HSE06 supercell at one k-point, with the atoms relaxed from where r²SCAN+rVV10 left them after a search in PBEsol, and corrected for its size, with r²SCAN+rVV10's changes of energy in a larger supercell of 128 atoms", "program": "VASP 6.6.1, with our DFT code for the band gap and the permittivities, our DFT code for the step to the valence-band top, and pydefect 0.10.1 for the correction", "known_error": "Twelve levels of V to Ni in five semiconductors, none an oxide or halide, lay 0.2 eV too near the valence band on average and up to 0.75; those tests had no larger supercell and no relaxation in the hybrid. This method failed a later check on impurities in Ge, which was that check's only host with a gap under 1 eV. It missed 9 of 19 measured levels, and we allowed at most a fifth. With each missed one put at a band edge, it was off by 31% of the gap on average, and a guess of mid-gap by 24%. That leaves out 11 more, which it hadn't settled or hadn't been run for. This method failed a later check on 3d metals on a host atom's site, though it would have passed without the cases in Ge. It missed 10 of 29 measured levels, and we allowed at most a fifth. With each missed one put at a band edge, it was off by 22% of the gap on average, and a guess of mid-gap by 22%. That leaves out 16 more, which it hadn't settled or hadn't been run for. Of the 14 in hosts other than Ge it missed 1, and was off by 9%, against that guess's 22%. Any check of this hybrid's levels against measurement, here or in the notes, used r²SCAN's step from the supercell's highest filled level to the valence-band top. None was repeated with the hybrid's own step, which is used here. That step is calculated in our DFT code, and is taken to be the same in VASP."}, "notes": ["Charges from +3 to −3 were calculated, in a supercell of 54 atoms whose images lie 12.9 Å apart. There, at one mean-value k-point, away from Γ, VASP relaxed 37 defect structures with PBEsol, and then, with r²SCAN+rVV10, the best at each charge that the defect held. A relaxation stops, often at its first step in the second functional, once it is predicted to gain under 4 meV more in the first or 8 meV in the second, and that gain is counted. One that runs out of steps may have up to 50 meV left. The size correction (after Kumagai and Oba) uses a static permittivity of 14.9, from our DFT code's perturbation theory with r²SCAN. That functional gives this crystal a direct gap of only 0.15 eV, so the permittivity is a rough one, from a coarse k-mesh that avoids the points of high symmetry.", "Only the nearest neighbours are listed, so longer bonds may be left out."], "caution": "Some of these results are doubtful; see the notes after them.", "structure": {"cell": {"a": 6.082}, "sites": [["In", "4a", 0, 0, 0], ["As", "4c", 0.25, 0.25, 0.25]], "relaxed_in": "r²SCAN+rVV10", "starting_structure": "a measured one from the Crystallography Open Database"}, "values": {"host_band_gap_eV": 0.43, "stable_charges": [0], "transition_levels": []}, "ground_state": {"method": "r²SCAN+rVV10", "program": "our DFT code", "energy_above_hull_meV_per_atom": 0, "magnetic_order": "none"}, "notes_on_the_results": {"notes": ["VASP then relaxed the perfect cell and eight of the defect's structures in HSE06, on the same lattice but without dispersion forces. The perfect cell's atoms hardly moved. The valence-band top is the perfect cell's highest level, moved by HSE06's own step from its k-point to the true top, and the gap of 0.4 eV is HSE06's by our DFT code. The step from the perfect cell's highest filled level to the valence-band top is 0.16 eV, by two HSE06 runs in our DFT code on r²SCAN+rVV10's structures: the perfect supercell at its one k-point, and the crystal's own cell on a k-mesh. Having only one k-point shifts that level, usually downwards through the exact exchange, and counting the step from it cancels that error.", "With r²SCAN+rVV10, VASP also relaxed the states that are stable or nearly so in a larger supercell, of 128 atoms whose images lie 17.2 Å apart, and corrected them likewise. That changed their energies by −0.07 eV at +1, +0.05 eV at 0 and +0.07 eV at −1. HSE06 wasn't run in that cell, and its energies at those charges are given the same changes. A still larger cell might move a level by up to as much again, either way.", "The defect is neutral at every Fermi level, with no level found in the gap. No positive state was found to be stable in the gap (though the crossing (+1/0) lies only 0.03 eV inside the valence band). No negative state was found to be stable in the gap (though the crossing (0/−1) lies only 0.10 eV inside the conduction band).", "Counting from the valence-band top, the study from r²SCAN+rVV10's energies, in the same gap, has (+1/0) at 0.16 eV.", "At a charge of 0, with three unpaired electrons and 85% of the atoms' spin on one Cr, it has 4 As at 2.50 Å, where In had 4 As at 2.63 Å.", "The defect's own relaxation in HSE06 gained 0.04 eV at +3, 0.04 eV at +1, 0.03 eV at 0, 0.04 eV at −1, 0.02 eV at −2 and 0.05 eV at −3.", "At a charge of +1 at least one starting structure didn't settle, or rearranged the whole cell, and is left out. Where Cr has a partly filled d or f shell, its levels are less sure, since its starting structures and spins come from semilocal functionals, and a hybrid too can misplace such a shell.", "The remaining notes are on the crystal's structure and ground state.", "In r²SCAN+rVV10, a gap as narrow as this crystal's is often half the real one, or less."]}, "run_times": {"this_property": ["Our DFT code, r²SCAN single point, 2 runs (2 atoms): 2 s (6×6×6 k-mesh) and 6 s (9×9×9 k-mesh) on 4 vCPUs (AMD EPYC 9R45).", "Our DFT code, r²SCAN single point with band energies, 4 runs (2 atoms, 7×7×7 k-mesh): from 3 s (bands at 2 k-points) to 5 s (bands at 4 k-points) on 4 vCPUs, summing to 16 s.", "Our DFT code, HSE06 single point with band energies, 2 runs (2 atoms, 7×7×7 k-mesh): 5 s (bands at 1 k-point) and 17 s (bands at 2 k-points) on 16 vCPUs (AMD EPYC).", "Our DFT code, r²SCAN DFPT permittivity and Born charges with their ground state (2 atoms, 5×5×5 k-mesh): 16 s on 4 vCPUs (Intel Xeon Platinum 8488C).", "Our DFT code, r²SCAN DFPT Γ-point phonons with their ground state (2 atoms, 5×5×5 k-mesh): 31 s on 4 vCPUs (Intel Xeon Platinum 8259CL).", "pydefect, finite-size charge corrections, 49 runs: 2 to 4 s each on 4 vCPUs, summing to 1.9 min.", "Our DFT code, HSE06 single point of the perfect supercell for the step to the valence-band top (54 atoms, 1 k-point): 71 s on 16 vCPUs (Intel Xeon).", "Our DFT code, HSE06 single point with band edges for the step to the valence-band top (2 atoms, 392 k-points): 26 s on 16 vCPUs (Intel Xeon).", "Its runs, timed or not, include those on the perfect crystal, and the semilocal search for the defect's structures."]}}